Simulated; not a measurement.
{"formula": "Sr3Pt2Si4", "space_group": "C2/m", "property": "plasma frequency and Fermi velocity", "method": {"name": "r²SCAN", "program": "The DFT code and BoltzTraP2 26.3.1", "known_error": "In our tests on 28 metals, its plasma frequencies missed the measured ones by 13% in the median and were mostly too high, most of all in the magnets Fe and FeSn, at 1.7 and 2.6 times the measured."}, "notes": ["BoltzTraP2 interpolated the bands from 5930 irreducible k-points. The sums over the Fermi surface are at 300 K, without spin–orbit coupling. The plasma frequency is Drude's, unscreened. All electrons are taken to have one mean free path λ, which isn't calculated. Correlations that make electrons heavier are left out."], "values": {"plasma_frequency_eV": 3.84, "rms_fermi_velocity_1e5_m_per_s": 7.17, "resistivity_times_mean_free_path_1e-16_ohm_m2": 26.1, "lowest_plasma_frequency_eV": 0.89, "highest_plasma_frequency_eV": 5.49, "resistivity_times_mean_free_path_along_best_axis_1e-16_ohm_m2": 13.3, "resistivity_times_mean_free_path_along_worst_axis_1e-16_ohm_m2": 257}, "structure": {"cell": {"a": 12.043, "b": 3.981, "c": 8.76, "beta": 94.9}, "sites": [["Sr", "2a", 0, 0, 0], ["Sr", "4i", 0.3317, 0, 0.3352], ["Pt", "4i", 0.3902, 0, 0.7225], ["Si", "4i", 0.0526, 0, 0.3892], ["Si", "4i", 0.2803, 0, 0.9383]], "relaxed_in": "r²SCAN", "starting_structure": "a calculated one from the Alexandria database"}, "ground_state": {"method": "r²SCAN", "program": "dft", "energy_above_hull_meV_per_atom": 23, "magnetic_order": "none"}, "notes_on_the_results": {"notes": ["The plasma frequency is 5.49 eV along b, 3.64 at 19° from [10−1] and 0.89 along [101], with a root mean square of 3.84. On their own k-mesh, these sums have 0.25 states per eV and atom at the Fermi level.", "The resistivity times λ is 13.3 × 10⁻¹⁶ Ω m² along b, 28.0 at 20° from [10−1] and 257 at 2° from [101], with a harmonic mean of 26.1."]}, "run_times": {"this_property": ["r²SCAN single point with band energies, 12 runs (9 atoms, 240 k-points): from 6 s (bands at 112 k-points) to 39 s (bands at 1,977 k-points) on 16 vCPUs (AMD EPYC), summing to 4.1 min.", "BoltzTraP2, band interpolation and Boltzmann transport, 4 runs (9 atoms, 4 bands): from 3 s (112 irreducible k-points) to 14 s (2,074 irreducible k-points) on 4 vCPUs (AMD EPYC), summing to 26 s.", "BoltzTraP2, band interpolation and Boltzmann transport (9 atoms, 4 bands, 5,930 irreducible k-points): 2.4 min on 32 vCPUs (AMD EPYC).", "Together these used 2.4 vCPU-hours."]}}